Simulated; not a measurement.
{"material": "amorphous SiO₂/largely crystalline HfO₂ with an oxide layer of 75% Ga and 25% Nd", "family": "dipole layers between amorphous silica and largely crystalline hafnia", "design": {"dopant": "Ga", "codopant": "Nd", "share": 25}, "added_cations_1e14_per_cm2": {"Ga": 5.44, "Nd": 1.81}, "method": "Learned potentials made this structure. NEP89 quenched the two films, and PET-MAD relaxed them, and then, with every mass set to 25 u, melted the middle of the stack at 5000 K, held it at 3200 K for 4.5 ps, cooled it to 1400 K in 9 ps and then to 100 K, and relaxed it. r²SCAN in our DFT code at 500 eV (PAW, Γ point, dipole correction) then relaxed it for up to 12 steps, towards 0.12 eV/Å. Atoms tagged 0 stayed where the potentials put them, and those tagged 2 moved as one body. The undoped stacks' and crystalline oxides' values were calculated beforehand in our DFT code, with the same PAW files. A threshold shift is the vacuum step of a blank, which is the same stack with a layer of HfO₂, less this stack's. The learned potential is poor for open 4f shells, so it melted La in place of Nd, and only the DFT relaxation tells the two apart. There Nd is trivalent, with its 4f electrons held in the core, so their levels are left out of the gap.", "check_against_measurements": "This method missed its check: for six elements, differences between mean shifts were 0.32 V off, where 0.25 was allowed and predicting no change gives 0.44. That supports a large change's direction, and not its size. The other quantities are unchecked. No measured shift was compared for Ga. No measured shift was compared for Nd.", "limits": "There is no silicon channel, gate metal or fixed charge, and the layer was put at the interface by hand. The potentials have no explicit long-range electrostatics. PET-MAD's energies favour large dipoles more than r²SCAN's do, so it probably exaggerates differences between layers. The slab's free faces can set its gap. The melt's height is fixed by an assumed volume for each oxide, which the added thickness mostly repeats.", "note": "This is one small glass. Its step scatters from glass to glass by 0.6 to 1.2 V, depending on the layer, so only the mean of many is a prediction. A state's shares are as our DFT code divides it among the atoms, and another division would give other shares.", "caution": "Some of these results are doubtful; see the notes after them.", "zero_of_the_shifts": "The blank only adds HfO₂ to HfO₂, which should shift nothing, yet its vacuum step lies 0.26 ± 0.05 V from that of the stack with no layer, for an unknown cause. So the zero of these shifts is unsure by about that much, and those from the blank were mostly more negative than the measured ones. This layer's mean shift is negative from the blank and positive from the stack with no layer, so the calculation doesn't show which way it moves a threshold.", "threshold_shift_of_all_cells_V": {"mean": -0.177, "standard_error": 0.075, "cells": 128, "mean_from_the_stack_with_no_layer": 0.088}, "r2SCAN": {"vacuum_step_hafnia_less_silica_eV": -1.787, "slab_gap_eV": 4.04, "highest_filled_state_shares": {"O": 0.95, "Si": 0.0, "Hf": 0.02, "Nd": 0.0, "Ga": 0.02}, "lowest_empty_state_shares": {"O": 0.39, "Si": 0.0, "Hf": 0.61, "Nd": 0.0, "Ga": 0.0}, "threshold_shift_V": 0.991, "largest_force_left_eV_per_angstrom": 0.043, "dopants": {"Ga": {"effective_coordination_number": 3.99, "oxygen_bond_angstrom": 1.868, "share_of_its_oxygens_on_Si": 0.35, "share_of_its_oxygens_on_Hf": 0.55}, "Nd": {"effective_coordination_number": 5.3, "oxygen_bond_angstrom": 2.387, "share_of_its_oxygens_on_Si": 0.08, "share_of_its_oxygens_on_Hf": 0.67}}, "Si_O_Si_bridges": 43, "oxygens_on_one_Si": 10, "O_O_bonds": 0}, "structure_from_the_learned_potentials": {"cell_angstrom": [10.5, 10.5, 29.0], "elements": "O Si O O Si O O O Si O O O Si Si O O Si O O Si Si Si O O O O O O O Si Si O O Si O Si Si O Si O O O O O O O Si O O Si O Si O Si O Si O O O Si O O O Si O O Si Si O O O O O O Hf O O Hf O Hf O Hf O O Hf O O O O O O Hf O O Hf Hf O O Hf O Hf O O O O O O Hf Hf Hf O Hf O Hf Hf O Hf O O O O Hf O O O Hf Hf O O Hf O O O Hf O O Hf O O O Hf O O O O Nd O O O O Ga Ga O Ga Ga O Nd Ga O O O Ga O O", "tags": "11101001111001111000000001101101110011010000100011111010011010010000101122212222121121212211212111112211211111222112112211221221122212111222122111111111111111111111", "positions_angstrom": [[6.331, 3.371, 16.37], [0.69, 7.024, 11.703], [5.988, 6.153, 9.205], [5.727, 4.44, 7.447], [5.97, 8.15, 11.205], [9.86, 3.636, 6.047], [4.069, 10.345, 7.786], [8.99, 5.728, 10.261], [2.187, 9.094, 12.961], [6.902, 3.76, 9.807], [6.638, 8.462, 19.141], [3.89, 1.062, 5.443], [5.192, 7.603, 6.231], [6.849, 0.095, 9.683], [5.072, 3.029, 14.111], [3.303, 5.633, 9.123], [1.7, 5.814, 9.264], [2.062, 2.992, 5.796], [9.553, 6.292, 6.205], [6.739, 4.906, 8.604], [4.602, 10.347, 6.24], [10.162, 10.208, 6.673], [0.714, 2.523, 7.983], [4.682, 3.587, 5.359], [3.867, 2.398, 7.702], [0.839, 4.545, 9.864], [3.315, 9.646, 11.935], [0.279, 1.008, 5.876], [8.957, 2.43, 8.885], [8.885, 7.338, 10.095], [3.622, 2.554, 6.082], [5.035, 5.509, 14.992], [6.042, 9.732, 10.79], [10.057, 4.703, 10.889], [6.201, 0.14, 6.408], [4.479, 6.776, 9.075], [5.105, 3.945, 15.454], [0.538, 1.386, 10.381], [4.22, 1.172, 8.728], [3.568, 1.151, 10.217], [7.399, 4.626, 5.471], [4.439, 8.884, 5.533], [8.222, 4.952, 7.918], [5.248, 6.187, 5.436], [5.835, 1.151, 8.989], [1.017, 6.368, 7.912], [5.783, 4.693, 5.854], [9.318, 7.638, 8.541], [7.515, 2.248, 13.407], [6.016, 1.739, 13.768], [1.602, 6.982, 10.381], [3.744, 0.744, 11.806], [9.818, 4.215, 14.746], [8.778, 4.847, 6.371], [7.428, 7.723, 10.595], [7.301, 9.563, 6.91], [8.658, 9.953, 6.132], [5.157, 1.08, 12.508], [5.857, 7.684, 12.732], [10.303, 7.266, 7.296], [7.745, 1.144, 10.603], [10.142, 0.188, 8.227], [4.367, 7.405, 7.601], [8.069, 2.703, 10.196], [7.586, 9.566, 8.513], [0.325, 8.695, 6.642], [10.347, 1.604, 8.994], [0.586, 2.57, 6.368], [9.192, 3.378, 11.249], [6.732, 8.081, 6.508], [9.918, 7.928, 11.244], [4.596, 7.704, 10.386], [8.683, 9.524, 21.627], [5.184, 6.801, 21.826], [1.685, 8.276, 23.212], [3.524, 8.239, 19.84], [3.426, 1.88, 23.636], [10.431, 0.439, 22.106], [5.177, 4.272, 21.629], [10.431, 5.688, 22.112], [2.543, 1.508, 12.661], [5.186, 8.275, 23.216], [3.385, 5.497, 20.023], [1.835, 5.432, 17.966], [6.932, 0.437, 22.113], [8.602, 0.056, 17.802], [6.93, 1.877, 23.641], [10.438, 10.389, 19.885], [10.434, 9.571, 23.579], [1.682, 6.801, 21.824], [8.53, 5.091, 17.61], [10.319, 1.217, 17.495], [1.68, 1.552, 21.82], [1.393, 8.077, 18.263], [8.678, 3.024, 23.217], [1.883, 9.584, 19.601], [3.444, 0.353, 19.994], [0.57, 10.224, 15.851], [8.495, 9.488, 19.475], [5.815, 8.37, 15.727], [1.678, 3.023, 23.213], [6.937, 9.571, 23.589], [3.639, 3.142, 18.995], [4.005, 8.998, 17.592], [3.433, 7.131, 23.636], [3.382, 0.579, 15.981], [6.673, 3.093, 18.998], [5.154, 9.763, 19.414], [2.912, 2.034, 17.421], [5.213, 4.391, 19.481], [10.43, 1.876, 23.637], [3.432, 5.688, 22.111], [8.683, 6.802, 21.825], [7.241, 1.847, 17.422], [1.803, 4.174, 19.526], [8.681, 1.554, 21.823], [1.628, 0.89, 14.659], [5.639, 0.528, 17.704], [3.436, 9.574, 23.587], [10.435, 7.129, 23.64], [1.318, 2.279, 16.103], [8.508, 4.198, 19.382], [5.189, 9.522, 21.631], [5.182, 1.55, 21.827], [8.894, 1.886, 16.098], [8.685, 8.275, 23.213], [6.931, 5.687, 22.114], [5.009, 5.813, 18.05], [10.418, 5.255, 19.765], [3.431, 0.438, 22.11], [6.921, 4.32, 23.59], [1.688, 9.522, 21.626], [6.959, 5.456, 19.986], [5.178, 3.025, 23.215], [6.907, 0.27, 20.053], [1.781, 0.222, 17.926], [3.347, 6.927, 18.309], [8.672, 4.274, 21.632], [6.936, 7.127, 23.641], [1.678, 4.272, 21.63], [2.253, 9.104, 16.476], [10.424, 4.319, 23.586], [3.427, 4.322, 23.587], [10.477, 6.39, 16.343], [0.226, 5.515, 12.162], [7.002, 6.994, 17.484], [2.747, 7.14, 16.251], [9.042, 2.443, 18.594], [2.692, 9.365, 14.464], [0.077, 1.872, 13.629], [0.034, 6.66, 18.188], [9.018, 2.592, 14.383], [1.178, 2.573, 18.556], [0.699, 1.184, 12.075], [5.169, 10.07, 16.094], [7.663, 6.486, 15.18], [1.787, 5.197, 15.526], [8.984, 5.408, 15.769], [9.136, 7.725, 18.718], [6.145, 0.735, 15.042], [1.663, 7.558, 12.88], [6.035, 7.029, 14.436], [0.854, 10.026, 12.885], [3.652, 3.612, 16.227]]}, "structure_after_r2SCAN": {"cell_angstrom": [10.5, 10.5, 29.0], "elements": "O Si O O Si O O O Si O O O Si Si O O Si O O Si Si Si O O O O O O O Si Si O O Si O Si Si O Si O O O O O O O Si O O Si O Si O Si O Si O O O Si O O O Si O O Si Si O O O O O O Hf O O Hf O Hf O Hf O O Hf O O O O O O Hf O O Hf Hf O O Hf O Hf O O O O O O Hf Hf Hf O Hf O Hf Hf O Hf O O O O Hf O O O Hf Hf O O Hf O O O Hf O O Hf O O O Hf O O O O Nd O O O O Ga Ga O Ga Ga O Nd Ga O O O Ga O O", "tags": "11101001111001111000000001101101110011010000100011111010011010010000101122212222121121212211212111112211211111222112112211221221122212111222122111111111111111111111", "positions_angstrom": [[5.972, 4.027, 16.265], [0.606, 7.245, 11.668], [5.976, 6.143, 9.218], [5.727, 4.44, 7.447], [5.88, 8.301, 11.171], [9.86, 3.636, 6.047], [4.069, 10.345, 7.786], [8.898, 5.813, 10.3], [1.835, 9.543, 12.961], [6.906, 3.783, 9.816], [6.18, 9.203, 19.026], [3.89, 1.062, 5.443], [5.192, 7.603, 6.231], [6.85, 0.158, 9.658], [4.76, 3.553, 14.015], [3.278, 5.672, 9.176], [1.683, 5.898, 9.304], [2.062, 2.992, 5.796], [9.553, 6.292, 6.205], [6.739, 4.906, 8.604], [4.602, 10.347, 6.24], [10.162, 10.208, 6.673], [0.714, 2.523, 7.983], [4.682, 3.587, 5.359], [3.867, 2.398, 7.702], [0.805, 4.648, 9.919], [3.031, 10.009, 11.969], [0.279, 1.008, 5.876], [8.963, 2.445, 8.886], [8.788, 7.424, 10.075], [3.622, 2.554, 6.082], [4.6, 6.065, 14.9], [5.976, 9.866, 10.752], [10.021, 4.851, 10.917], [6.201, 0.14, 6.408], [4.479, 6.776, 9.075], [4.714, 4.506, 15.344], [0.551, 1.359, 10.363], [4.22, 1.172, 8.728], [3.545, 1.321, 10.191], [7.399, 4.626, 5.471], [4.439, 8.884, 5.533], [8.222, 4.952, 7.918], [5.248, 6.187, 5.436], [5.845, 1.2, 8.941], [1.017, 6.368, 7.912], [5.783, 4.693, 5.854], [9.318, 7.638, 8.541], [7.224, 2.76, 13.341], [5.731, 2.26, 13.755], [1.568, 7.102, 10.388], [3.512, 1.085, 11.816], [9.466, 4.851, 14.68], [8.778, 4.847, 6.371], [7.33, 7.804, 10.591], [7.301, 9.563, 6.91], [8.658, 9.953, 6.132], [4.911, 1.432, 12.568], [5.679, 8.0, 12.714], [10.303, 7.266, 7.296], [7.752, 1.191, 10.607], [10.142, 0.188, 8.227], [4.367, 7.405, 7.601], [8.08, 2.745, 10.191], [7.586, 9.566, 8.513], [0.325, 8.695, 6.642], [10.347, 1.604, 8.994], [0.586, 2.57, 6.368], [9.221, 3.453, 11.231], [6.732, 8.081, 6.508], [9.823, 8.088, 11.164], [4.562, 7.783, 10.326], [8.231, 10.284, 21.535], [4.732, 7.561, 21.734], [1.232, 9.036, 23.12], [3.072, 8.942, 19.788], [2.973, 2.64, 23.544], [9.978, 1.199, 22.014], [4.725, 5.032, 21.537], [9.978, 6.448, 22.021], [2.296, 1.921, 12.594], [4.734, 9.035, 23.124], [2.954, 6.202, 19.946], [1.495, 6.0, 17.871], [6.479, 1.197, 22.021], [8.137, 0.753, 17.701], [6.477, 2.637, 23.549], [9.984, 11.101, 19.772], [9.982, 10.331, 23.487], [1.229, 7.561, 21.732], [8.129, 5.804, 17.58], [9.922, 1.899, 17.418], [1.228, 2.312, 21.728], [0.944, 8.685, 18.236], [8.226, 3.784, 23.125], [1.43, 10.251, 19.52], [2.97, 1.08, 19.894], [0.184, 10.844, 15.774], [8.023, 10.21, 19.376], [5.411, 8.972, 15.705], [1.226, 3.783, 23.121], [6.485, 10.331, 23.497], [3.233, 3.832, 18.925], [3.568, 9.642, 17.533], [2.981, 7.891, 23.544], [3.014, 1.178, 15.895], [6.25, 3.804, 18.902], [4.687, 10.469, 19.333], [2.555, 2.603, 17.407], [4.792, 5.091, 19.4], [9.978, 2.636, 23.545], [2.979, 6.448, 22.019], [8.23, 7.562, 21.733], [6.825, 2.5, 17.325], [1.402, 4.819, 19.439], [8.228, 2.314, 21.732], [1.319, 1.462, 14.613], [5.103, 1.272, 17.662], [2.984, 10.334, 23.495], [9.983, 7.889, 23.548], [0.975, 2.879, 16.052], [8.062, 4.871, 19.313], [4.737, 10.282, 21.539], [4.729, 2.31, 21.735], [8.545, 2.568, 16.025], [8.232, 9.035, 23.122], [6.478, 6.447, 22.022], [4.606, 6.505, 17.971], [10.006, 5.987, 19.668], [2.978, 1.198, 22.018], [6.469, 5.08, 23.498], [1.235, 10.282, 21.534], [6.524, 6.183, 19.892], [4.726, 3.785, 23.123], [6.456, 1.008, 19.961], [1.37, 0.845, 17.836], [2.924, 7.577, 18.252], [8.22, 5.034, 21.54], [6.483, 7.887, 23.549], [1.226, 5.032, 21.538], [1.813, 9.684, 16.42], [9.971, 5.079, 23.494], [2.974, 5.082, 23.495], [10.104, 6.995, 16.308], [0.172, 5.728, 12.163], [6.592, 7.638, 17.476], [2.341, 7.742, 16.214], [8.623, 3.145, 18.494], [2.33, 9.876, 14.458], [-0.185, 2.463, 13.56], [-0.464, 7.323, 18.134], [8.733, 3.192, 14.295], [0.787, 3.204, 18.498], [0.402, 1.643, 12.051], [4.759, 10.683, 16.059], [7.255, 7.098, 15.252], [1.417, 5.75, 15.546], [8.611, 6.028, 15.724], [8.659, 8.441, 18.61], [5.86, 1.374, 15.13], [1.417, 7.969, 12.863], [5.648, 7.571, 14.464], [0.518, 10.488, 12.892], [3.283, 4.154, 16.131]]}, "notes_on_the_results": {"known_limit": "Where our DFT code holds a lanthanide's 4f shell in the core, it uses pslibrary's PAW files with an added f projector. That projector was set by agreement with VASP, so a repeat in VASP isn't wholly independent. "}, "run_times": ["melt and quench of 2 cells with the learned potential PET-MAD, 64 runs (164 atoms): 2,640 to 5,559 s each on 4 vCPUs (AMD EPYC, Intel Xeon).", "r²SCAN relaxation in our DFT code, 128 runs (164 atoms): 117 to 1,167 s each on 16 vCPUs (AMD EPYC, Intel Xeon).", "HSE06 single point in our DFT code, 4 runs (164 atoms): 481 to 775 s each on 16 vCPUs (AMD EPYC, Intel Xeon)."]}